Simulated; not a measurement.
{"series": "IrCl(CO)3* → IrCl(CO)2* + CO* on IrAl(110)", "what_changes": "the layer that covers the face", "about": "These values are gathered from the members' own records, and the series may have further members that aren't given here. A pair of members is compared in the methods that have both. The methods disagree on it if two put it in opposite orders, each by more than any stated margin, and it's otherwise too close to tell if one is within that margin. Signs are counted likewise. A percentage is null where the mean size is within the margin. Agreement between methods doesn't show that they're right.", "quantities": [{"quantity": "the top above the free molecule, in eV", "methods_and_checks": ["Plane-wave PAW DFT. rev-vdW-DF2 made the structures and vibrations, from starts that learned potentials proposed, and r²SCAN+rVV10, optB88-vdW and RPBE are single points on those structures. optB88-vdW is close kin to rev-vdW-DF2, so their agreement shows little. RPBE has no dispersion, so it binds large fragments too weakly, to the slab and to each other. A star marks what is adsorbed. Energies are electronic, with no zero-point energy unless they say so. PET-MAD ran with D3 dispersion. A covered cell keeps its whole layer, and no barrier to getting through that is counted. Against 15 barriers of small molecules on Ru, Rh, Ir and NiAl, derived from measurements (three are those of functionals that match molecular beams, one of them RPBE), the mean absolute error was 0.41 eV (46% of the mean size) in rev-vdW-DF2, 0.50 (55%) in r²SCAN+rVV10, 0.35 (39%) in optB88-vdW and 0.16 (18%) in RPBE. On average rev-vdW-DF2 put the 7 from the gas 0.56 eV (77%) too low, the 5 splittings on the surface 0.29 eV (31%) too low and the 3 recombinations 0.28 eV (22%) too high. In rev-vdW-DF2, 29 differences between them of over 0.2 eV (0.87 on average) were 58% off, and 86% had the right sign. So rev-vdW-DF2 missed our pass mark (0.2 eV and 25%, with differences under 50% off and 85% right in sign). RPBE met it. Trends between faces are barely tested. No measured case had a halogen, a precursor or a large ligand, or was on Mo or a silicide. That check is of clean faces. Among spectators only two values were checked, water's binding among O on Ru and CO's barrier to burning among O on Rh (with 0.44 of a layer, against the measured 0.5), and the mean absolute error was 0.18 eV (20% of the mean size) in rev-vdW-DF2, 0.33 (37%) in r²SCAN+rVV10, 0.18 (21%) in optB88-vdW and 0.27 (30%) in RPBE. These are too few for a pass."], "members": [{"member": "none", "rev-vdW-DF2": -2.94, "r²SCAN+rVV10": -3.34, "optB88-vdW": -2.84, "RPBE": -1.43}, {"member": "CH3CH(CH2)CH3*, 2 in the cell, or 2.0 a nm² (CH3CH(CH2)CH3 is isobutyl, C4H9)", "note": "Its own record lists doubts.", "rev-vdW-DF2": -3.15, "r²SCAN+rVV10": -3.52, "optB88-vdW": -3.11, "RPBE": -1.06}, {"member": "C2H5*, 4 in the cell, or 3.9 a nm²", "note": "Its own record lists doubts.", "rev-vdW-DF2": -2.54, "r²SCAN+rVV10": -3.06, "optB88-vdW": -2.41, "RPBE": 0.12}, {"member": "CH3*, 6 in the cell, or 5.9 a nm²", "note": "Its own record lists doubts.", "rev-vdW-DF2": -2.25, "r²SCAN+rVV10": -2.9, "optB88-vdW": -2.1, "RPBE": 0.12}, {"member": "Cl*, 6 in the cell, or 5.9 a nm²", "note": "Its own record lists doubts. ", "rev-vdW-DF2": -1.73, "r²SCAN+rVV10": -1.93, "optB88-vdW": -1.77, "RPBE": 0.52}, {"member": "H*, 8 in the cell, or 7.8 a nm²", "note": "Its own record lists doubts. ", "rev-vdW-DF2": -2.59, "r²SCAN+rVV10": -3.17, "optB88-vdW": -2.47, "RPBE": -0.96}, {"member": "Ir*, 16 in the cell, or 15.6 a nm²", "note": "Its own record lists doubts.", "rev-vdW-DF2": -3.46, "r²SCAN+rVV10": -3.88, "optB88-vdW": -3.46, "RPBE": -1.89}], "agreement": {"margin": 0.05, "all methods but RPBE": {"on_each_member's_sign": {"agree": 7, "disagree": 0}, "on_each_pair's_order": {"agree": 20, "disagree": 0, "too_close_to_tell": 1}}, "all methods": {"on_each_member's_sign": {"agree": 4, "disagree": 3}, "on_each_pair's_order": {"agree": 18, "disagree": 1, "too_close_to_tell": 2}}, "r²SCAN+rVV10 against rev-vdW-DF2": {"on_each_member's_sign": {"agree": 7, "disagree": 0}, "on_each_pair's_order": {"agree": 20, "disagree": 0, "too_close_to_tell": 1}, "mean_difference": -0.449, "mean_absolute_difference_as_percent_of_the_mean_size": 16.8, "mean_absolute_difference_in_changes_between_members_as_percent_of_their_mean_size": 25.6}, "optB88-vdW against rev-vdW-DF2": {"on_each_member's_sign": {"agree": 7, "disagree": 0}, "on_each_pair's_order": {"agree": 20, "disagree": 0, "too_close_to_tell": 1}, "mean_difference": 0.0714, "mean_absolute_difference_as_percent_of_the_mean_size": 3.1, "mean_absolute_difference_in_changes_between_members_as_percent_of_their_mean_size": 12.3}, "RPBE against rev-vdW-DF2": {"on_each_member's_sign": {"agree": 4, "disagree": 3}, "on_each_pair's_order": {"agree": 18, "disagree": 1, "too_close_to_tell": 2}, "mean_difference": 2.01, "mean_absolute_difference_as_percent_of_the_mean_size": 75.5, "mean_absolute_difference_in_changes_between_members_as_percent_of_their_mean_size": 76.7}}}]}